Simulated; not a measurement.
{"formula": "Ag2Ga10Sn", "space_group": "Fmmm", "property": "orbital make-up of the electronic states", "method": {"name": "r²SCAN, with Löwdin's projections of the states", "program": "our DFT code", "known_error": "In our tests on 61 crystals, our DFT code and VASP agreed within 0.05 eV on a centre and 1 point on a share nine times in ten, but another choice of orbitals often changes a share by 10 to 60% of itself, and typically moves a centre by 0.1 eV, or by 0.3 for an early metal's d and 0.7 for a metal's p."}, "notes": ["Our DFT code projects the states on free atoms' orbitals, made orthogonal by Löwdin's method, and our own script averages over energy, so counts and shares are approximate.", "A shell's centre is the mean energy of the middle 80% of its filled states, over all its element's atoms, and its marks are the means around their 10% and 90% points. Its count includes its share of the bonds, so a formally empty shell has one too.", "Energies are from the Fermi level, and states are counted down to −12 eV, or −17 for Ga 4s, Ga 4p, Sn 5s and Sn 5p. A shell may have gaps between its marks, so its centre is a mean and needn't be a level. Weight in a distant band can pull a mark far out, and the centre too.", "Densities of states are of both spins, and are converged to about 5%, except beside narrow peaks and in dips. Those at the Fermi level are averaged over about 0.1 eV, so beside a steep edge they take in its tail.", "The rest of the states lies in shells that aren't named, such as most elements' outer s, or in no orbital, as between the atoms. Most metals' empty p shells aren't projected on, so their neighbours' counts and shares take in part of that weight.", "These states are calculated without spin–orbit coupling, which would split Sn 5p.", "The remaining notes are on the crystal's structure and ground state.", "r²SCAN puts grey tin, the reference for Sn, about 0.1 eV per atom too far below white tin, the metal (against the real difference in Mehl et al., arXiv:2010.07168). So a metal's formation energy can be about 0.1 eV too high for each Sn atom, as our fit to measured intermetallics also finds, with a wide scatter. That changes its energy above the hull only where elemental Sn is a competing phase."], "caution": "The crystal's structure or ground state is in some doubt; see the notes after the results.", "values": {"filled_shells": {"Ag 4d": {"electrons_per_atom": 9.7, "centre_eV": -5.42, "lower_mark_eV": -6.8, "upper_mark_eV": -4.1}, "Ga 4s": {"electrons_per_atom": 1.2, "centre_eV": -5.54, "lower_mark_eV": -9.9, "upper_mark_eV": -1.2}, "Ga 4p": {"electrons_per_atom": 1.9, "centre_eV": -4.16, "lower_mark_eV": -9.0, "upper_mark_eV": -0.7}, "Sn 5s": {"electrons_per_atom": 1.7, "centre_eV": -6.24, "lower_mark_eV": -9.0, "upper_mark_eV": -1.9}, "Sn 5p": {"electrons_per_atom": 2.2, "centre_eV": -2.64, "lower_mark_eV": -7.1, "upper_mark_eV": -0.4}}, "states_at_the_fermi_level_per_eV_per_atom": 0.34, "mean_states_per_eV_per_atom_in_ranges_from_the_fermi_level": {"−1.5 to 0 eV": 0.37, "−0.3 to 0 eV": 0.38, "0 to 0.3 eV": 0.36, "0 to 1.5 eV": 0.36}, "shares_at_the_fermi_level_percent": {"Ga 4p": 57, "Ga 4s": 21, "Sn 5p": 12, "Ag 4d": 2, "Sn 5s": 2, "the rest": 5}, "states_at_the_fermi_level_per_eV_per_atom_of_its_element": {"Ag 4d": 0.055, "Ga 4s": 0.094, "Ga 4p": 0.25, "Sn 5s": 0.081, "Sn 5p": 0.54}}, "structure": {"cell": {"a": 5.349, "b": 11.727, "c": 15.888}, "sites": [["Ag", "8e", 0.25, 0.25, 0], ["Ga", "8d", 0.25, 0, 0.25], ["Ga", "16m", 0, 0.1082, 0.3933], ["Ga", "16m", 0, 0.1806, 0.1747], ["Sn", "4a", 0, 0, 0]], "relaxed_in": "r²SCAN", "starting_structure": "a calculated one from the Alexandria database"}, "ground_state": {"method": "r²SCAN", "program": "our DFT code", "energy_above_hull_meV_per_atom": 172, "magnetic_order": "none"}, "notes_on_the_results": {"notes": ["Within 1.5 eV of the Fermi level the density of states, per eV and atom and averaged over about 0.1 eV, is highest (0.42) at −0.85 eV. Within 1.5 eV of the Fermi level it is lowest (0.32) at +0.40 eV.", "The remaining notes are on the crystal's structure and ground state.", "The crystal's relaxation moved far from the starting structure."]}, "run_times": {"this_property": ["Our DFT code, r²SCAN single point with density of states (13 atoms, 8×8×8 k-mesh, 14×14×14 k-mesh for the density of states): 51 s on 16 vCPUs (AMD EPYC)."]}}